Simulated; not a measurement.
{"formula": "NaClO4·H2O", "space_group": "C2/c", "property": "spin–orbit splittings at the band edges", "method": {"name": "r²SCAN with spin–orbit coupling", "program": "dft", "known_error": "In our tests on 11 semiconductors with no atom heavier than tellurium, r²SCAN's split-off energies were typically 5% under the measured ones (in Carrier and Wei, arXiv:cond-mat/0403409), while its gaps are usually too narrow, and its spin splittings have had only one test against measurement (Sakano et al., arXiv:1205.3005)."}, "notes": ["The bands, and so the gap, were made self-consistent with spin–orbit coupling, with no atom moved.", "The crystal has an inversion, which with time reversal keeps every level twofold, so no band's spins are split.", "Coordinates of k are in the reciprocal axes of the conventional cell.", "The remaining notes are on the crystal's structure and ground state.", "The gap in r²SCAN is typically 20 to 30% too narrow, by our tests."], "values": {"r²SCAN_gap_without_the_coupling_eV": 6.32, "r²SCAN_gap_with_the_coupling_eV": 6.32, "valence_top_at": "near k = (0.75, 0, −0.5)", "conduction_bottom_at": "Γ", "valence_spin_splitting_meV": 0, "valence_spin_splitting_coefficient_α_eV_Å": 0, "conduction_spin_splitting_meV": 0, "conduction_spin_splitting_coefficient_α_eV_Å": 0}, "structure": {"cell": {"a": 15.365, "b": 5.502, "c": 10.93, "beta": 109.79}, "sites": [["Na", "4c", 0.25, 0.25, 0], ["Na", "4e", 0, 0.5392, 0.25], ["H", "8f", 0.1072, 0.426, 0.5187], ["H", "8f", 0.1467, 0.3082, 0.422], ["Cl", "8f", 0.1274, 0.0262, 0.1962], ["O", "8f", 0.068, 0.1814, 0.6459], ["O", "8f", 0.0758, 0.2485, 0.1554], ["O", "8f", 0.1274, 0.4638, 0.4461], ["O", "8f", 0.1611, 0.0158, 0.3377], ["O", "8f", 0.2044, 0.0183, 0.1493]], "relaxed_in": "r²SCAN", "starting_structure": "a measured one from the Crystallography Open Database"}, "ground_state": {"method": "r²SCAN", "program": "dft", "energy_above_hull_meV_per_atom": 46, "magnetic_order": "none"}, "notes_on_the_results": {"notes": ["Without the coupling, neither edge is a threefold level that lies clear of the other bands, so no split-off energy is given."]}, "run_times": {"this_property": ["r²SCAN+SOC single point with band energies (36 atoms, 24 k-points, with a search for the band edges over many further k-points): 27 s on 16 vCPUs (AMD EPYC)."]}}